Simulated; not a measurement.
{"formula": "Sr2AlSbS5", "space_group": "Cmc2_1", "property": "band gap under pressure", "method": {"name": "r²SCAN, from cells of slightly less and more volume with the shape and atoms relaxed, at 0 K", "program": "dft", "known_error": "In our tests of r²SCAN on nine mostly stiff crystals without moments, the gap's dE/d ln V was on average 1.0 eV from the measured one and its dE/dP 7 meV per GPa, though a soft crystal's error per GPa can be many times that."}, "notes": ["The slopes leave out spin–orbit coupling, which can change them.", "The remaining notes are on the crystal's structure and ground state.", "The gap in r²SCAN is typically 20 to 30% too narrow, by our tests."], "caution": "Some of these results are doubtful; see the notes after them.", "values": {"gap_slope_with_pressure_meV_per_GPa": -23.0, "gap_slope_with_log_volume_eV": 1.1, "least_direct_gap_slope_with_log_volume_eV": 0.79, "hydrostatic_bulk_modulus_GPa": 47.7}, "structure": {"cell": {"a": 3.947, "b": 17.549, "c": 12.576}, "sites": [["Sr", "4a", 0, 0.1116, 0], ["Sr", "4a", 0, 0.1286, 0.3516], ["Al", "4a", 0, 0.4531, 0.2649], ["Sb", "4a", 0, 0.2018, 0.6432], ["S", "4a", 0, 0.0147, 0.6783], ["S", "4a", 0, 0.2842, 0.9982], ["S", "4a", 0, 0.3272, 0.3044], ["S", "4a", 0, 0.3403, 0.6734], ["S", "4a", 0, 0.4911, 0.9226]], "relaxed_in": "r²SCAN", "starting_structure": "a calculated one from the Alexandria database"}, "ground_state": {"method": "r²SCAN", "program": "dft", "energy_above_hull_meV_per_atom": 34, "band_gap_eV": 1.97, "band_gap_with_spin_orbit_eV": 1.91, "magnetic_order": "none"}, "notes_on_the_results": {"notes": ["With 2% less and more volume (steps of 0.02 in ln V), and the shape and atoms relaxed, the pressure changes by +1.00 and −0.91 GPa, which is a bulk modulus of 47.7 GPa. Each 1% of volume changes a by 0.24%, b by 0.35% and c by 0.41%.", "The r²SCAN gap changes by −24 meV when squeezed and by +20 meV when stretched, so dE/d ln V is 1.10 eV and dE/dP is −23.0 meV per GPa.", "The least direct gap changes by −17 meV when squeezed and by +15 meV when stretched, so its dE/d ln V is 0.79 eV and its dE/dP is −16.6 meV per GPa.", "Its elastic constants didn't settle whether the structure is mechanically stable, and these results are for it with its symmetry kept.", "A slope of under 1 eV in the volume is within the method's error, so even its sign is unsure."]}, "run_times": {"this_property": ["r²SCAN relaxation in a fixed cell, 6 runs (18 atoms, 120 k-points): from 15 s (1 step) to 55 s (7 steps) on 16 vCPUs (AMD EPYC), summing to 3.8 min.", "r²SCAN single point with band energies, 3 runs (18 atoms, 24 k-points, bands at 59 k-points): 19 to 22 s each on 16 vCPUs (AMD EPYC), summing to 63 s.", "Together these used 77 vCPU-minutes."]}}